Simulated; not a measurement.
{"formula": "Ti5NbPd4", "space_group": "P4/mmm", "property": "magnetic moments under pressure", "method": {"name": "r²SCAN, from cells of slightly less and more volume with the shape and atoms relaxed, at 0 K", "program": "dft", "known_error": "In our tests of r²SCAN on three strongly magnetic metals, the net moment's fall with pressure was within 12% of the measured one in two of them, but three times too small in YFe₂, and in 29 crystals whose d ln m/d ln V was 1 or more, another meta-GGA found no magnetic order in half, and typically differed by a factor of two in the rest."}, "notes": ["The remaining notes are on the crystal's structure and ground state.", "r²SCAN can give a metal moments that are too large, or that the real one lacks, and can choose the wrong order."], "values": {"log_moment_slope_with_log_volume": 4.3, "hydrostatic_bulk_modulus_GPa": 148}, "structure": {"cell": {"a": 3.288, "c": 14.856}, "sites": [["Ti", "1a", 0, 0, 0], ["Ti", "2g", 0, 0, 0.195], ["Ti", "2g", 0, 0, 0.3966], ["Nb", "1d", 0.5, 0.5, 0.5], ["Pd", "2h", 0.5, 0.5, 0.0961], ["Pd", "2h", 0.5, 0.5, 0.2887]], "relaxed_in": "r²SCAN", "starting_structure": "a calculated one from the Alexandria database"}, "ground_state": {"method": "r²SCAN", "program": "dft", "energy_above_hull_meV_per_atom": 56, "magnetic_order": "antiferromagnetic"}, "notes_on_the_results": {"notes": ["With 2% less and more volume (steps of 0.02 in ln V), and the shape and atoms relaxed, in the same magnetic order, the pressure changes by +3.10 and −2.83 GPa, which is a bulk modulus of 148 GPa. Each 1% of volume changes a by 0.35% and c by 0.31%.", "The integral of the spin density's size, which is 0.46 μB per atom, changes by −8.91% when squeezed and by +8.29% when stretched, so d ln m/d ln V is 4.30."]}, "run_times": {"this_property": ["r²SCAN relaxation in a fixed cell, 5 runs (20 atoms, 288 k-points, spin-polarised): from 50 s (2 steps) to 65 s (3 steps) on 16 vCPUs (AMD EPYC), summing to 4.7 min."]}}